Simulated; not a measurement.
{"formula": "HfNi2", "space_group": "Fd-3m", "property": "surface energy and work function", "of": {"face": "(1 1 1)", "terminations": ["Hf, with Ni at 0.50 Å beneath it as cut", "3 Ni, with Hf at 1.49 Å beneath it as cut"]}, "method": {"name": "r²SCAN on a slab", "program": "dft", "known_error": "In our r²SCAN tests, work functions were 0.2 eV too low on average and up to 0.7 (37 faces of 16 crystals), and five elements' mean surface energies within 21% of measurement; compounds' are untested."}, "notes": ["The slab has no spin, so any moment that Ni would take up at the face is left out.", "The surface stress is rough: in our test on one face of a metal, it went from 0.8 to 1.9 N/m with the mesh and the thickness.", "The cut breaks 44.1 Hf–Ni (2.85 Å), 14.7 Ni–Ni (2.43 Å) and 4.9 Hf–Hf (2.97 Å) bonds per nm², for the two new faces together.", "The slab's two sides differ, so its energy and stress are their means, and any pair of numbers is in the order of the terminations.", "The slab is bare and stoichiometric. A learned potential (PET-OMat) chose its cut and starting positions, from which r²SCAN relaxed it, with its middle held. A reconstruction may have been missed, and no other thickness was tried.", "The values leave out spin–orbit coupling."], "values": {"mean_surface_energy_J_per_m2": 2.34, "work_function_eV": [4.2, 4.79], "mean_tensile_surface_stress_averaged_over_directions_N_per_m": 1.6, "outer_atoms_move_out_from_slab_middle_A": [{"Hf": -0.1}, {"Ni": -0.18}]}, "structure": {"origin_choice": 2, "cell": {"a": 6.865}, "sites": [["Hf", "8a", 0.125, 0.125, 0.125], ["Ni", "16d", 0.5, 0.5, 0.5]], "relaxed_in": "r²SCAN", "starting_structure": "a calculated one from the Materials Project", "slab": {"atoms": 24, "thickness_A": 15.9, "surface_cell": {"a": 4.85, "b": 4.85, "gamma": 120.0}}}, "ground_state": {"method": "r²SCAN", "program": "dft", "energy_above_hull_meV_per_atom": 42, "magnetic_order": "none"}, "notes_on_the_results": {"notes": ["Another cut of this face gives 2.39 J/m², as the mean of its two sides."]}, "run_times": {"this_property": ["The learned potential PET-OMat, first guess at the structure, which DFT may not use (6 atoms): 9 s on 4 vCPUs (Intel Xeon).", "The learned potential PET-OMat, screening and relaxations of candidate slabs, 3 runs (at most 112 atoms): from 42 s (1 face) to 3.1 min (7 faces) on 16 vCPUs, summing to 4.9 min.", "r²SCAN relaxation in a fixed cell, 2 runs (cell with vacuum): 31 s (24 atoms, 64 k-points, 4 steps) and 3.0 min (48 atoms, 40 k-points, 5 steps) on 16 vCPUs (AMD EPYC).", "r²SCAN single point, 3 runs: from 31 s (24 atoms, 144 k-points, cell with vacuum) to 3.0 min (48 atoms, 84 k-points, cell with vacuum) on 16 vCPUs (AMD EPYC), summing to 4.5 min.", "r²SCAN single point, 5 runs: from 48 s (12 atoms, 1,216 k-points) to 5.5 min (30 atoms, 96 k-points, cell with vacuum) on 4 vCPUs, summing to 14 min.", "r²SCAN single point (30 atoms, 96 k-points, cell with vacuum): 2.6 min on 16 vCPUs (Intel Xeon Platinum 8259CL).", "r²SCAN relaxation in a fixed cell (60 atoms, 36 k-points, cell with vacuum, 5 steps): 2.9 min on 16 vCPUs (AMD EPYC).", "r²SCAN relaxation in a fixed cell (30 atoms, 48 k-points, cell with vacuum, 4 steps): 13 min on 4 vCPUs (AMD EPYC 7R43).", "r²SCAN relaxation in a fixed cell (30 atoms, 48 k-points, cell with vacuum, 4 steps): 5 s on one H100 GPU.", "Together these used 6.8 vCPU-hours and 5 s of an H100.", "These runs were for 5 cuts of its faces together."]}}